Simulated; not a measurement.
{"formula": "PbBi6Te10", "space_group": "R-3m", "property": "effective masses", "method": {"name": "r²SCAN+rVV10 without spin–orbit coupling or phonons, as the bare bands' conductivity masses, averaged over each edge's carriers at 300 K", "program": "The DFT code and BoltzTraP2 26.3.1", "known_error": "In our tests on two lead chalcogenides, of whose gaps spin–orbit coupling takes much, masses without it were about four times the measured ones or more."}, "notes": ["A carrier's mass is the harmonic mean over directions.", "The distance to the next band is the least at one k-point, among the states within 0.1 eV of the edge.", "Coordinates of k are in the reciprocal axes of the conventional cell.", "The remaining notes are on the crystal's structure and ground state.", "The ground state's band edges weren't searched for again with spin–orbit coupling, so its gap with that may be too wide. The ground state's two gaps alone don't show whether spin–orbit coupling has inverted the bands.", "Without spin–orbit coupling, the gap in r²SCAN+rVV10 of a compound of Pb, Bi or Po can be far wider than the real one, as it is in PbTe and Bi₂Te₃.", "With spin–orbit coupling a gap in r²SCAN+rVV10 is usually too narrow, unless the bands are inverted, so it needn't be nearer the real one than the gap without."], "caution": "Some of these results are doubtful; see the notes after them.", "structure": {"cell": {"a": 4.415, "c": 105.404}, "sites": [["Pb", "3a", 0, 0, 0], ["Bi", "6c", 0, 0, 0.2353], ["Bi", "6c", 0, 0, 0.2954], ["Bi", "6c", 0, 0, 0.47], ["Te", "6c", 0, 0, 0.054], ["Te", "6c", 0, 0, 0.1173], ["Te", "6c", 0, 0, 0.1806], ["Te", "6c", 0, 0, 0.3519], ["Te", "6c", 0, 0, 0.4153]], "relaxed_in": "r²SCAN+rVV10", "starting_structure": "a calculated one from the Materials Project"}, "values": {"electron_mass_mₑ": 0.24, "electron_masses_by_direction_mₑ": {"in the ab plane": 0.16, "along c": 6.9}, "electron_density_of_states_mass_mₑ": 0.26, "effective_density_of_conduction_states_at_300_K_per_cm3": 3.3e+18, "conduction_bottom_at": "zone-boundary point k = (0, 0, 1.5)", "distance_to_the_next_conduction_band_eV": 0.08, "hole_mass_mₑ": 0.28, "hole_masses_by_direction_mₑ": {"in the ab plane": 0.2, "along c": 1.2}, "hole_density_of_states_mass_mₑ": 0.29, "effective_density_of_valence_states_at_300_K_per_cm3": 3.8e+18, "valence_top_at": "zone-boundary point k = (0, 0, 1.5)", "distance_to_the_next_valence_band_eV": 0.01}, "ground_state": {"method": "r²SCAN+rVV10", "program": "dft", "energy_above_hull_meV_per_atom": 0, "magnetic_order": "none"}, "notes_on_the_results": {"notes": ["Spin–orbit coupling, which is left out, takes much of HSE06's gap, so the real masses may be far from these, and even several times lighter.", "Spin–orbit coupling may invert these bands, which would make these masses false."]}, "run_times": {"this_property": ["r²SCAN+rVV10 single point with band energies, 6 runs (17 atoms, 49 k-points): from 11 s (bands at 14 k-points) to 58 s (bands at 320 k-points) on 16 vCPUs (AMD EPYC), summing to 3.6 min.", "BoltzTraP2, band interpolation and Boltzmann transport (17 atoms, 11 bands, 457 irreducible k-points): 7 s on 4 vCPUs (AMD EPYC).", "Together these used 59 vCPU-minutes."]}}